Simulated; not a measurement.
{"formula": "Ba3Zr2VO9", "space_group": "C2/m", "property": "dielectric response", "method": {"name": "r²SCAN+U (U = 1 eV on V) finite displacements for the vibrations and the Born charges, by forces and Berry phases, and HSE06 perturbation theory for the electronic permittivity, at 0 K, in its magnetic order and averaged over that order's domains", "program": "dft", "known_error": "In our tests of this method on magnetic insulators in which HSE06 gave a value, most of them with a U, the electronic permittivity was typically 5% from the measured one (12 crystals, whose mean errors reached 10%), and the static one typically 7% (15, many measured at room temperature, whose mean errors reached 21%)."}, "notes": ["Perturbation theory here doesn't take r²SCAN with spin, so the electronic permittivity is HSE06's, on the same structure.", "The indices and the reflectance, at normal incidence, hold well below the gap and above the vibrations, and the polarisability is by Clausius and Mossotti's relation. A single permittivity is a mean over directions, and the single index and the reflectance follow from the mean electronic permittivity. The principal indices are listed lowest first, and the birefringence is their spread.", "Tensors have x along a and y in the plane of a and b, and a Born tensor is that of the atom at its site's listed position, with a row for each direction of the field. An element's sites are numbered in the structure's order.", "The listed frequencies are harmonic, at Γ and transverse, with each degenerate set given once. Stability away from Γ wasn't calculated.", "The remaining notes are on the crystal's structure and ground state.", "r²SCAN+U can choose the wrong magnetic order, or give one to a crystal that really has none.", "A U can give moments to a compound with one d electron that really has none, as it does the metal SrVO₃, and VO₂, whose ions really pair.", "With a U, an order of the d orbitals can distort a crystal far more than it really does."], "caution": "Some of these results are doubtful; see the notes after them.", "values": {"static_permittivity": 61.7, "electronic_permittivity": 4.7, "ionic_permittivity": 57.0, "refractive_index": 2.17, "principal_refractive_indices": [2.151, 2.154, 2.196], "birefringence": 0.045, "reflectance_below_the_gap": 0.136, "electronic_polarisability_Å3_per_formula_unit": 27.6, "static_permittivity_tensor": [[77.2, 0, 23.2], [0, 47.4, 0], [23.2, 0, 60.4]], "electronic_permittivity_tensor": [[4.75, 0, 0.09], [0, 4.64, 0], [0.09, 0, 4.7]], "born_charges_e": [{"site": "Ba1", "mean": 2.75, "tensor": [[2.59, 0, 0.18], [0, 2.68, 0], [-0.05, 0, 2.99]]}, {"site": "Ba2", "mean": 2.72, "tensor": [[2.84, 0, -0.03], [0, 2.72, 0], [0.08, 0, 2.61]]}, {"site": "Zr", "mean": 6.39, "tensor": [[6.32, 0, 0.05], [0, 6.31, 0], [0.08, 0, 6.54]]}, {"site": "V", "mean": 5.91, "tensor": [[6.58, 0, 0.81], [0, 5.45, 0], [0.78, 0, 5.7]]}, {"site": "O1", "mean": -3.0, "tensor": [[-3.8, 0, -1.44], [0, -2.0, 0], [-1.53, 0, -3.22]]}, {"site": "O2", "mean": -3.05, "tensor": [[-2.59, 0.77, 0.62], [0.76, -3.37, -1.16], [0.67, -1.24, -3.2]]}, {"site": "O3", "mean": -3.11, "tensor": [[-4.32, 0, -1.66], [0, -1.95, 0], [-1.62, 0, -3.07]]}, {"site": "O4", "mean": -2.89, "tensor": [[-2.47, -0.87, 0.62], [-0.88, -3.39, 1.19], [0.59, 1.15, -2.8]]}], "infrared_active_frequencies_cm-1": [91, 105, 107, 128, 136, 139, 152, 156, 160, 161, 202, 207, 245, 265, 266, 291, 317, 330, 361, 379, 429, 473, 486, 488, 521, 539, 784], "permittivity_that_each_adds": [4.16, 0.34, 1.63, 12.8, 5.12, 3.55, 0.67, 9.41, 0.99, 0.95, 7.69, 5.3, 0.01, 0.89, 0.76, 0.36, 0.48, 0.23, 0.03, 0.12, 0.07, 0.46, 0.39, 0.38, 0.02, 0.16, 0.01], "other_optical_frequencies_cm-1": [103, 104, 105, 169, 170, 177, 274, 278, 283, 369, 375, 411, 455, 489, 745], "highest_polar_longitudinal_frequency_cm-1": 791}, "structure": {"cell": {"a": 10.038, "b": 5.851, "c": 7.137, "beta": 90.82}, "sites": [["Ba", "2a", 0, 0, 0], ["Ba", "4i", 0.334, 0, 0.3362], ["Zr", "4i", 0.3341, 0, 0.826], ["V", "2c", 0, 0, 0.5], ["O", "2b", 0, 0.5, 0], ["O", "4e", 0.25, 0.25, 0], ["O", "4i", 0.1522, 0, 0.6569], ["O", "8j", 0.0844, 0.2442, 0.3409]], "relaxed_in": "r²SCAN+U (U = 1 eV on V)", "starting_structure": "a calculated one from the Alexandria database"}, "ground_state": {"method": "r²SCAN+U", "program": "dft", "energy_above_hull_meV_per_atom": 28, "magnetic_order": "antiferromagnetic"}, "notes_on_the_results": {"notes": ["Of the 57.0 that the ions add to the mean permittivity, 12.8 comes from the vibration at 128 cm⁻¹ (kinetic energy 56% O and 41% Ba), 9.41 from that at 156 cm⁻¹ (56% Zr, 19% O and 15% Ba) and 7.69 from that at 202 cm⁻¹ (60% O, 29% Zr and 10% V). The lowest vibration that adds 0.1 or more is at 91 cm⁻¹ (91% Ba), and adds 4.16. The polar vibrations' mean frequency, weighted by what each adds and taken over inverse squares, is 143 cm⁻¹.", "The lowest optical vibration's kinetic energy is 91% Ba, and the highest one's 97% O.", "Where the gap without exact exchange is narrow or closed, as it is here, HSE06's electronic permittivity can be far off.", "The structure's symmetry forbids piezoelectricity.", "For comparison, the crystal was relaxed again and calculated wholly in PBEsol, with a U of 2.4 eV on V. Its volume there is 1.9% smaller. Its gap on the k-mesh is then 1.04 eV. That gives a mean electronic permittivity of 5.60 and a static one of 62.2, with the lowest vibration at 87 cm⁻¹. That relaxation, and any run in PBEsol with phonons or Berry phases, count in this record's times, but not in its values.", "The remaining notes are on the crystal's structure and ground state.", "The crystal's relaxation began in space group P-3m1 with 15 atoms in the primitive cell, and didn't keep that symmetry.", "The lowest calculated mixture of competing phases rests on the fitted energy of V, with which that metal's compounds are usually off by 0.1 eV for each of its atoms, and seldom by over 0.3. Alloys and other metal-rich compounds of V are left out in r²SCAN+U, and one of them might lower the mixture."]}, "run_times": {"this_property": ["r²SCAN+U finite-difference Γ-point phonons with their ground state (30 atoms, 60 k-points, spin-polarised): 93 min on 16 vCPUs (Intel Xeon).", "r²SCAN+U single point with Berry-phase polarisation, 46 runs (30 atoms, 168 k-points, spin-polarised): 1.7 to 6.4 min each on 16 vCPUs, summing to 2.8 h.", "HSE06 single point (30 atoms, 18 k-points, spin-polarised): 7.9 min on 16 vCPUs (Intel Xeon).", "HSE06 DFPT permittivity and Born charges with their ground state (30 atoms, 18 k-points, further k-points of its own for the field's response, spin-polarised): 55 min on 32 vCPUs (Intel Xeon).", "PBEsol+U single point, 2 runs (30 atoms, 24 k-points, spin-polarised): 14 to 15 s each on 16 vCPUs (AMD EPYC).", "PBEsol+U search for the lowest filling of the orbitals (30 atoms, 8 k-points, spin-polarised, light settings): 1.8 min on 4 vCPUs (AMD EPYC).", "PBEsol+U relaxation, 2 runs (30 atoms, spin-polarised): 45 s (96 k-points, 2 steps) and 52 s (24 k-points, 11 steps) on 16 vCPUs (AMD EPYC).", "PBEsol+U single point with band energies, 4 runs (30 atoms, 96 k-points, spin-polarised): from 46 s (bands at 46 k-points) to 88 s (bands at 107 k-points) on 16 vCPUs (AMD EPYC), summing to 3.9 min.", "PBEsol+U DFPT Γ-point phonons, permittivity and Born charges with their ground state (30 atoms, 60 k-points, further k-points of its own for the field's response, spin-polarised): 44 min on 16 vCPUs (Intel Xeon).", "Together these used 115 vCPU-hours."]}}